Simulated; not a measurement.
{"formula": "CsNpBr6", "space_group": "P-31c", "property": "altermagnetism and spin splitting", "method": {"name": "r²SCAN+U (U = 1 eV on Np)", "program": "dft", "known_error": "Its classing of a given order agreed with a second analysis for all 137 antiferromagnets in our tests, so it is as sure as the calculated order and structure."}, "notes": ["These values belong to the calculated collinear order, which may well not be the real one, and another order would have others.", "The values leave out spin–orbit coupling.", "The remaining notes are on the crystal's structure and ground state.", "The moments on neptunium are the spins alone, without the orbital moment, which opposes the spin and is usually as large or larger. The real moments on neptunium, and their order, may be quite different, or they may vanish.", "With spin–orbit coupling a gap in r²SCAN+U is usually too narrow, so it needn't be nearer the real one than the gap without.", "r²SCAN+U can choose the wrong magnetic order, or give one to a crystal that really has none."], "caution": "The crystal's structure or ground state is in some doubt; see the notes after the results.", "values": {"is_altermagnet": false, "largest_spin_moment_within_a_sphere_μB": 2.5, "best_other_order_less_best_altermagnet_meV_per_magnetic_atom": -3.9}, "structure": {"cell": {"a": 7.462, "c": 13.921}, "sites": [["Cs", "2c", "1/3", "2/3", 0.25], ["Np", "2b", 0, 0, 0], ["Br", "12i", 0.0982, 0.3298, 0.6127]], "relaxed_in": "r²SCAN+U (U = 1 eV on Np)", "starting_structure": "a calculated one from the Alexandria database"}, "ground_state": {"method": "r²SCAN+U", "program": "dft", "energy_above_hull_meV_per_atom": 84, "magnetic_order": "antiferromagnetic"}, "notes_on_the_results": {"notes": ["In the calculated order, spins are opposed in all of the Np–Np pairs at 6.96 Å and in 2/3 at 7.46 Å. The real crystal's pattern can be another.", "It isn't an altermagnet, since a translation takes one spin's atoms to the other's, which makes the two spins' bands the same at every k-point. Of the orders that were searched, the best altermagnet lies 3.9 meV per Np higher. That compares the best order of each sort on the structure and k-points of the search's rougher runs, and so leaves out what each gains by relaxing.", "The remaining notes are on the crystal's structure and ground state.", "Another structure of this formula, one from OQMD in space group R-3m, lies 15 meV per atom below the crystal.", "The ground state's band edges weren't searched for again with spin–orbit coupling, so its gap with that may be too wide."]}}